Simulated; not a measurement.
{"formula": "La4O2Se3", "space_group": "C2/m", "property": "optical response and colour of a metal", "method": {"name": "r²SCAN", "program": "dft", "known_error": "In our tests on 21 metals, its reflectance near 633 nm missed the measured one by 4 percentage points in the median, but by 19 to 28 in copper, TiN and AuAl₂, and in an earlier test by 38 in VN."}, "notes": ["The spectrum is that of independent particles, without local fields or spin–orbit coupling. The free electrons' damping isn't calculated, but taken as 0.1 eV. The transitions between bands are smeared by 0.1 eV, and their lifetimes, which would smooth peaks and dips, are left out.", "A reflectance is a flat surface's at normal incidence, and the colour is that of its mirror reflection in daylight. They and ε are means over polarisations. The film is free-standing and has that mean ε, and the sunlight is AM1.5G. The sphere is far smaller than the wavelength, and a value for a range is a mean over photon energy. The dip is the lowest clear local minimum from 390 to 750 nm, and its place is only rough.", "r²SCAN misplaces the f levels of La, so the transitions from or to them are unreliable.", "The lowest plasmon is taken as the first energy at which ε₁ rises through zero with an ε₂ under 2, or under 5 if that zero is sharp. The strongest peak of energy loss can lie far higher."], "structure": {"cell": {"a": 13.44, "b": 4.111, "c": 9.272, "beta": 122.49}, "sites": [["La", "4i", 0.107, 0, 0.3967], ["La", "4i", 0.3152, 0, 0.8914], ["O", "4i", 0.3101, 0, 0.6294], ["Se", "2a", 0, 0, 0], ["Se", "4i", 0.3855, 0, 0.2806]], "relaxed_in": "r²SCAN", "starting_structure": "a calculated one from the Alexandria database"}, "values": {"unscreened_plasma_energy_of_free_electrons_eV": 2.47, "least_unscreened_plasma_energy_over_polarisations_eV": 1.03, "polarisation_of_plasmon_and_onset": "in the direction in which the crystal conducts best", "lowest_plasmon_eV": 1.55, "interband_onset_eV": null, "width_of_clear_window_above_plasmon_eV": 0.39, "reflectance_percent": {"450 nm": 16, "550 nm": 12, "633 nm": 11, "650 nm": 12}, "permittivity_at_633_nm": {"ε1": 2.1, "ε2": 1.9}, "dip_in_reflectance": {"wavelength_nm": 600, "reflectance_percent": 10}, "interband_ε2": {"0.5 eV": 13, "0.75 eV": 15, "1 eV": 9.8, "1.25 eV": 7.6, "1.5 eV": 3.6, "2 eV": 1.8, "3 eV": 1.7, "5 eV": 6.9}, "colour_CIELAB": {"L*": 42, "a*": -3, "b*": -9, "C*": 9}, "sunlight_absorbed_by_an_opaque_piece_percent": 67, "daylight_through_a_10_nm_film_percent": 82, "width_of_hyperbolic_range_eV": 0.27, "absorption_of_a_small_sphere_in_water_um2_per_um3": {"400 to 700 nm": 8.5, "700 to 1350 nm": 20}, "mean_interband_ε2_from_800_to_2500_nm": 10}, "ground_state": {"method": "r²SCAN", "program": "dft", "energy_above_hull_meV_per_atom": 85, "magnetic_order": "none"}, "notes_on_the_results": {"notes": ["The free electrons' plasma energy is 2.47 eV (3.4 along b, 2.4 at 6° from a and 1.0 nearly perpendicular to the ab plane). The plasmon is given for light polarised in the direction in which the crystal conducts best. With the transitions between bands, the lowest plasmon lies at 1.55 eV, where that polarisation's ε₁ rises through zero and ε₂, with the free electrons' part, is 1.3.", "Up to 8 eV, the mean ε₂ of the transitions between bands has a local peak of 7.8 at 5.7 eV. For light polarised in the direction in which the crystal conducts best, the ε₂ of the transitions between bands is already over 1 at 0.3 eV, the lowest energy that is looked at, so no onset is given. But it falls under 1 higher up. Counting only energies below 5 eV, it stays there longest from 1.52 eV, and that stretch ends at 1.94 eV. It stays under 1 from the plasmon up to 1.94 eV, which is a clear window of 0.39 eV.", "At 633 nm, depending on the polarisation, the reflectance runs from 8 to 16%, a contrast of 8 points.", "Between 0.5 and 5 eV, a small sphere of it in water absorbs with its most prominent peak at 1.30 eV, where its cross-section for each volume is 36 μm² per μm³ and ε is −3.1 + 1.7i for the polarisation that absorbs most. The sphere's plasmon needs ε₁ near −3.5 and a small ε₂.", "From 0.70 eV to 0.97 eV the crystal is hyperbolic: ε₁ is negative for one polarisation and positive for another, and in both larger in size than ε₂. The loss matters least at 0.82 eV, where ε is −18 + 6.0i along b and 13 + 11i nearly perpendicular to the ab plane. Its lower end is set by the positive ε₁, and just beyond it ε is 15 + 15i at 55° from c. Its upper end is set by the positive ε₁, and just beyond it ε is 12 + 13i perpendicular to the ab plane. The next widest such range is from 0.34 to 0.58 eV."]}, "run_times": {"this_property": ["r²SCAN single point with independent-particle optics (9 atoms, 288 k-points, 162 bands, k·p interpolation between the k-points): 4.5 min on 4 vCPUs (Intel Xeon)."]}}